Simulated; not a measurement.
{"formula": "NbFe4Ag", "space_group": "F-43m", "property": "magnetic ground state among collinear orders", "method": {"name": "r²SCAN", "program": "dft", "known_error": "On metals of V to Ni other than oxides and halides in our tests, it told rightly whether a magnet has a net moment or is an antiferromagnet in 82 of 96, made strong magnets' net moments 14% too large on average, and gave moments to 13 of 22 that have no magnetic order. Its competing phases and elements may have used any of our builds. Put on one zero, their energies agreed within 0.13 meV per atom in nine of ten, but about one magnetic run in fifty ended in another state."}, "notes": ["The moments are spins alone, and a site's is that within a sphere whose radius is about 0.4 of its atom's shortest bond.", "Moments that are too large can reverse the polarisation's sign, as they do in iron.", "r²SCAN puts the magnetic metals Cr, Fe and Co too low in energy beside many of their compounds, so one that has been made can seem unstable, most of all where that element is among its competing phases.", "In our tests r²SCAN made most magnetic metals' net moments too large, a few by over half. A weak moment can be several times too large, and even a large one may not be real."], "caution": "Some of these results are doubtful; see the notes after them.", "structure": {"cell": {"a": 6.884}, "sites": [["Nb", "4a", 0, 0, 0], ["Fe", "16e", 0.6261, 0.6261, 0.6261], ["Ag", "4c", 0.25, 0.25, 0.25]], "relaxed_in": "r²SCAN", "starting_structure": "a calculated one from the Alexandria database"}, "values": {"magnetic_order": "ferrimagnetic", "kind_of_order_is_decided_in_this_method": true, "net_moment_μB_per_formula_unit": 8.33, "magnetisation_T": 1.19, "site_moments_μB": {"Nb": -1.15, "Fe": 2.58}, "spin_polarisation_at_fermi_level_percent": -61, "list_of_orders": [{"order": "the ground state's order (spins opposed in none of the Fe–Fe pairs at 2.41 Å, none at 2.45 Å and all of the Fe–Nb pairs at 2.85 Å)", "energy_meV_per_magnetic_atom": 0}, {"order": "spins opposed in none of the Fe–Fe pairs at 2.41 Å, half at 2.45 Å and 3/4 of the Fe–Nb pairs at 2.85 Å (0.5 μB on Nb)", "energy_meV_per_magnetic_atom": 118}, {"order": "spins opposed in none of the Fe–Fe pairs at 2.41 Å and 2/3 at 2.45 Å (no moment on Nb)", "energy_meV_per_magnetic_atom": 166}]}, "ground_state": {"method": "r²SCAN", "program": "dft", "energy_above_hull_meV_per_atom": 131}, "notes_on_the_results": {"notes": ["By their coarse meshes of k-points, the list's energies can be several meV off.", "The polarisation is averaged over about 0.1 eV, and is negative since it favours the minority spin.", "This is the lowest state found from 12 collinear starts. The list's distances and energies, per Fe, are from rougher runs with fewer k-points, on the structure relaxed from parallel spins. Some spins of a parallel start turned over by themselves, so there is no relaxed parallel state to compare with. The list leaves out further states, from +174 up."]}}